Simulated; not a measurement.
{"formula": "Y2InSn3", "space_group": "Cmmm", "property": "Mössbauer parameters", "of": {"nucleus": "119Sn"}, "method": {"name": "r²SCAN", "program": "dft", "known_error": "In our tests its isomer shifts missed 27 measured ones by 0.12 mm/s on average, and its splittings were typically a quarter off, and too large for tin(II)."}, "notes": ["The parameters are for atoms at rest. Velocities are for the γ ray of 23.87 keV. The splitting has the sign of eQVzz, for the excited level's tabulated quadrupole moment Q of −132 mb (Stone, IAEA, INDC(NDS)-0833, 2021). A site's number counts its element's sites in the structure's order.", "The isomer shift is against CaSnO₃ or SnO₂, from the density at the nucleus by a straight line that is fitted to the measured shifts of 27 sites. How well it ranks similar crystals hasn't been tested.", "Spin–orbit coupling is left out, which can move the gradients at and beside In and Sn. In our tests it moved some heavy elements' by next to nothing, and Bi's in Bi₂Se₃ by over half."], "structure": {"cell": {"a": 4.358, "b": 15.506, "c": 4.595}, "sites": [["Y", "4i", 0, 0.3515, 0], ["In", "2c", 0.5, 0, 0.5], ["Sn", "2a", 0, 0, 0], ["Sn", "4j", 0, 0.1801, 0.5]], "relaxed_in": "r²SCAN", "starting_structure": "a calculated one from the Alexandria database"}, "values": {"sites": {"Sn1": {"isomer_shift_mm_per_s": 2.2, "quadrupole_splitting_mm_per_s": -1.99, "Vzz_1e21_V_per_m2": 23.8, "asymmetry": 0.18, "Vzz_axis": "along c"}, "Sn2": {"isomer_shift_mm_per_s": 2.2, "quadrupole_splitting_mm_per_s": -1.89, "Vzz_1e21_V_per_m2": 21.7, "asymmetry": 0.55, "Vzz_axis": "along b"}}, "mean_isomer_shift_mm_per_s": 2.2}, "ground_state": {"method": "r²SCAN", "program": "dft", "energy_above_hull_meV_per_atom": 19, "magnetic_order": "none"}, "notes_on_the_results": {"notes": ["By Löwdin's projections, Sn1's valence shell holds 1.39 s and 2.68 p electrons, of which the p orbital along the axis of Vzz holds 0.72 electrons, and the two across it 0.98 each on average; Sn2's valence shell holds 1.43 s and 2.75 p electrons, of which the p orbital along the axis of Vzz holds 0.74 electrons, and the two across it 1.00 each on average. These counts move charge from anions to cations, so they compare only between sites with like neighbours, and to about 0.03 electron. In our tests such counts followed large changes of a gradient, but not always those of about 10%. In a few test crystals an s electron was worth about +3.6 mm/s of shift, and a p electron −0.4."]}, "run_times": {"this_property": ["r²SCAN single point with electric field gradients (6 atoms, 2,688 k-points): 15 s on 16 vCPUs (AMD EPYC).", "r²SCAN single point with electric field gradients (6 atoms, 1,120 k-points): 29 s on 4 vCPUs (AMD EPYC).", "r²SCAN single point (6 atoms, 576 k-points): 22 s on 4 vCPUs (AMD EPYC).", "Together these used 7.4 vCPU-minutes."]}}